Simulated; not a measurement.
{"formula": "Rb2CuCl4", "space_group": "Cmce", "property": "relaxed structure and ground state", "method": {"name": "optB88-vdW", "program": "VASP 6.6.1", "in_general": "The crystal is relaxed with density functional theory in VASP, a plane-wave PAW code, using optB88-vdW, a nonlocal van der Waals functional, with spin. DFT starts from a learned potential's guess (PET-MAD or PET-OMat) where that lies near the starting structure, and from the starting structure too where the guess goes far. A few collinear magnetic orders are tried wherever a moment survives, and the relaxation keeps the starting symmetry unless such an order lowers it. All this is at 0 K, for perfectly ordered crystals, without zero-point energy, spin–orbit coupling or a Hubbard U. VASP gives the energies, forces and stresses, and our own optimiser moves the atoms and the cell, with the stress corrected for the finite cutoff.", "caveats": ["The ground state's runs didn't search the filling of the open d or f shell, so a state of lower energy, perhaps with a gap, may have been missed."]}, "structure": {"cell": {"a": 15.714, "b": 7.07, "c": 7.071}, "sites": [["Rb", "8d", 0.3604, 0, 0], ["Cu", "4a", 0, 0, 0], ["Cl", "8d", 0.153, 0, 0], ["Cl", "8f", 0, 0.2298, 0.2298]], "relaxed_in": "optB88-vdW", "starting_structure": "a measured one from the Crystallography Open Database", "before_relaxation": {"space_group": "Cmce", "cell": {"a": 15.534, "b": 7.197, "c": 7.187}, "sites": [["Rb", "8d", 0.3584, 0, 0], ["Cu", "4a", 0, 0, 0], ["Cl", "8d", 0.1496, 0, 0], ["Cl", "8f", 0, 0.234, 0.232]]}}, "values": {"volume_Å3_per_atom": 28.05, "density_g_per_cm3": 3.18, "formation_energy_eV_per_atom": -1.609, "band_gap_eV": 0.0, "magnetic_order": "ferromagnetic", "net_spin_moment_μB_per_formula_unit": 0.99, "largest_atomic_spin_moment_μB": 0.51}, "measured": ["Measured at an unlisted temperature: a = 15.534 Å, b = 7.197 Å and c = 7.187 Å (Witteveen et al., Materials Research Bulletin 9, 345, 1974; COD 1528214). The relaxed volume is 2.2% smaller. In the measured cell, the relaxed fractional coordinates put every atom within 0.06 Å of its measured place."], "notes_on_the_results": {"notes": ["Relaxed Rb₂CuCl₄: space group Cmce, 14 atoms in the primitive cell, 28.05 Å³ per atom, 3.18 g/cm³", "Neighbours: Rb has 9 Cl (1 at 3.26, 4 at 3.33 and 4 at 3.54 Å). Cu has 6 Cl (2 at 2.30, 2 at 2.40 and 2 at 2.70 Å) [CuCl₆ octahedron, uneven bonds]. Cl1 has 1 Cu at 2.40 Å and 5 Rb (1 at 3.26 and 4 at 3.54 Å). Cl2 has 2 Cu at 2.30 and 2.70 Å (180° apart) and 4 Rb at 3.33 Å.", "Formation energy: −1.609 eV per atom, from bcc Rb (space group Im-3m), fcc Cu (space group Fm-3m) and Cl₂ molecules.", "Magnetism: undecided, since the lowest states are too close to rank with confidence. One has opposed spins and no net moment, and the results here are for another, which is ferromagnetic, with a net moment of 0.99 μB per formula unit (μ₀M = 0.059 T). The pairs that Cl bridges at over 140° are Cu–Cl–Cu at 5.00 Å (180°). The moments within atomic spheres, whose radii are about 0.4 of each atom's shortest bond and so grow with it, are Cu 0.51, Cl1 0.10, Cl2 0.09 μB.", "No state is clearly lower than this one, of those found from nine collinear starts. On the structure relaxed from parallel spins, rougher runs with fewer k-points give the states these energies in meV per Cu, by the share of Cu–Cu pairs that are opposed: half at 5.00 Å, half at 7.07 Å and all at 8.62 Å, −2.0; half at 5.00 Å, half at 7.07 Å and none at 8.62 Å, −2.0; half at 5.00 Å, half at 7.07 Å and half at 8.62 Å, −1.6; none at 5.00 Å, none at 7.07 Å and all at 8.62 Å, −0.2; parallel, 0; all at 5.00 Å, none at 7.07 Å and none at 8.62 Å (0.4 μB on Cu), +18.6. With the full k-points, and relaxed only where that promised a gain, the best other state lies 3.4 meV per Cu lower. That is within these runs' error, and here parallel spins are shown. The gap depends on the order: in optB88-vdW and on the same k-points, the other state, with opposed spins and no net moment, has a gap of 0.35 eV. The list leaves out further states, from +10.0 up.", "Band gap (optB88-vdW): none, or under 0.05 eV, as the valence and conduction bands touch or nearly do. The density of states at the Fermi level, averaged over about 0.1 eV, is 0.08 per eV per atom. Its spin polarisation is 27%, in favour of the minority spin. It only just counts as a half-metal: the minority spin has a gap of 0.70 eV, with the Fermi level 0.63 eV above the gap's lower edge. But the average reaches an edge of that gap, so the polarisation isn't a half-metal's 100% in the other spin, and the crystal may only be near one."]}, "run_times": {"this_calculation": ["VASP, optB88-vdW single point, 8 runs (14 atoms): from 66 s (36 k-points, light settings) to 5.5 min (160 k-points, spin-polarised) on 16 vCPUs, summing to 21 min.", "VASP, optB88-vdW single point, 7 runs (28 atoms, spin-polarised): from 3.2 min (24 k-points, light settings) to 12 min (18 k-points, light settings) on 32 vCPUs, summing to 45 min.", "The learned potential PET-OMat, finite-difference Hessian to precondition DFT's relaxation (14 atoms): 10 s on 4 vCPUs (AMD EPYC).", "VASP, optB88-vdW relaxation (14 atoms, 75 k-points, spin-polarised, 7 steps): 39 min on 16 vCPUs (Intel Xeon).", "VASP, optB88-vdW single point with band energies (14 atoms, 160 k-points, bands at 168 k-points, spin-polarised): 15 min on 16 vCPUs (Intel Xeon).", "Together these used 44 vCPU-hours."]}}